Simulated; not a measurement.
{"series": "Ni on Al's site in different crystals, at a charge of 0, as a scatterer of heat", "what_changes": "the host, in order of its own conductivity", "about": "These values are gathered from the members' own records, and the series may have further members that aren't given here. A pair of members is compared in the methods that have both. The methods disagree on it if two put it in opposite orders, each by more than any stated margin, and it's otherwise too close to tell if one is within that margin. Signs are counted likewise. A percentage is null where the mean size is within the margin. Agreement between methods doesn't show that they're right.", "quantities": [{"quantity": "the thermal resistivity that 1e20 defects per cm³ add at 300 K, in m K/kW", "methods_and_checks": ["Each value is from VASP's force constants in that method, our T-matrix for one defect, and phono3py's Boltzmann equation, with our own sum over the three lowest branches. HSE06 and PBEsol take part of their force constants from r²SCAN, so the three aren't independent. Scattering by free carriers is left out, and for dopants that give them the measured added resistivity is typically four times r²SCAN's. For other impurities r²SCAN's is typically off by a factor of 1.6, either way. Both missed our pass mark of 1.5. Defects nearly always lower the conductivity, so the tally of signs says little here."], "members": [{"member": "AlAs", "r²SCAN": 7.39, "HSE06": 11.3, "PBEsol": 7.22}, {"member": "AlN", "r²SCAN": 2.63, "HSE06": 2.49, "PBEsol": 3.06}], "agreement": {"all methods": {"on_each_member's_sign": {"agree": 2, "disagree": 0}, "on_each_pair's_order": {"agree": 1, "disagree": 0}}, "HSE06 against r²SCAN": {"on_each_member's_sign": {"agree": 2, "disagree": 0}, "on_each_pair's_order": {"agree": 1, "disagree": 0}, "mean_difference": 1.89, "mean_absolute_difference_as_percent_of_the_mean_size": 40.4, "mean_absolute_difference_in_changes_between_members_as_percent_of_their_mean_size": 85.1}, "PBEsol against r²SCAN": {"on_each_member's_sign": {"agree": 2, "disagree": 0}, "on_each_pair's_order": {"agree": 1, "disagree": 0}, "mean_difference": 0.13, "mean_absolute_difference_as_percent_of_the_mean_size": 6.0, "mean_absolute_difference_in_changes_between_members_as_percent_of_their_mean_size": 12.6}}}, {"quantity": "the fall in the conductivity, as a mean over directions, at 300 K with 1e20 defects per cm³, in per cent", "methods_and_checks": ["Each value is from VASP's force constants in that method, our T-matrix for one defect, and phono3py's Boltzmann equation, with our own sum over the three lowest branches. HSE06 and PBEsol take part of their force constants from r²SCAN, so the three aren't independent. Scattering by free carriers is left out, and for dopants that give them the measured added resistivity is typically four times r²SCAN's. For other impurities r²SCAN's is typically off by a factor of 1.6, either way. Both missed our pass mark of 1.5. Defects nearly always lower the conductivity, so the tally of signs says little here."], "members": [{"member": "AlAs", "r²SCAN": 42.5, "HSE06": 52.8, "PBEsol": 33.8}, {"member": "AlN", "r²SCAN": 47.2, "HSE06": 45.4, "PBEsol": 48.6}], "agreement": {"margin": 1.0, "all methods": {"on_each_member's_sign": {"agree": 2, "disagree": 0}, "on_each_pair's_order": {"agree": 0, "disagree": 1}}, "HSE06 against r²SCAN": {"on_each_member's_sign": {"agree": 2, "disagree": 0}, "on_each_pair's_order": {"agree": 0, "disagree": 1}, "mean_difference": 4.25, "mean_absolute_difference_as_percent_of_the_mean_size": 13.5, "mean_absolute_difference_in_changes_between_members_as_percent_of_their_mean_size": 257.4}, "PBEsol against r²SCAN": {"on_each_member's_sign": {"agree": 2, "disagree": 0}, "on_each_pair's_order": {"agree": 1, "disagree": 0}, "mean_difference": -3.65, "mean_absolute_difference_as_percent_of_the_mean_size": 11.3, "mean_absolute_difference_in_changes_between_members_as_percent_of_their_mean_size": 214.9}}}, {"quantity": "the guest's mean stiffness against being moved alone, as a change in per cent from that of the atom that it replaces", "methods_and_checks": ["Each value is from VASP's force constants in that method, our T-matrix for one defect, and phono3py's Boltzmann equation, with our own sum over the three lowest branches. HSE06 and PBEsol take part of their force constants from r²SCAN, so the three aren't independent. Scattering by free carriers is left out, and for dopants that give them the measured added resistivity is typically four times r²SCAN's. For other impurities r²SCAN's is typically off by a factor of 1.6, either way. Both missed our pass mark of 1.5."], "members": [{"member": "AlAs", "r²SCAN": -15.0, "HSE06": -18.0, "PBEsol": -9.0}, {"member": "AlN", "r²SCAN": -31.0, "HSE06": -26.0, "PBEsol": -37.0}], "agreement": {"margin": 2.0, "all methods": {"on_each_member's_sign": {"agree": 2, "disagree": 0}, "on_each_pair's_order": {"agree": 1, "disagree": 0}}, "HSE06 against r²SCAN": {"on_each_member's_sign": {"agree": 2, "disagree": 0}, "on_each_pair's_order": {"agree": 1, "disagree": 0}, "mean_difference": 1.0, "mean_absolute_difference_as_percent_of_the_mean_size": 17.4, "mean_absolute_difference_in_changes_between_members_as_percent_of_their_mean_size": 50.0}, "PBEsol against r²SCAN": {"on_each_member's_sign": {"agree": 2, "disagree": 0}, "on_each_pair's_order": {"agree": 1, "disagree": 0}, "mean_difference": 0.0, "mean_absolute_difference_as_percent_of_the_mean_size": 26.1, "mean_absolute_difference_in_changes_between_members_as_percent_of_their_mean_size": 75.0}}}]}